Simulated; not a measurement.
{"formula": "NaCaMgFeSi4O12", "space_group": "C2", "property": "altermagnetism and spin splitting", "method": {"name": "r²SCAN+U (U = 2.5 eV on Fe)", "program": "dft", "known_error": "Its classing of a given order agreed with a second analysis for all 137 antiferromagnets in our tests, so it is as sure as the calculated order and structure."}, "notes": ["The remaining notes are on the crystal's structure and ground state.", "In our tests on oxides, the gap in r²SCAN with a U missed measured ones by 0.5 eV on average, and was about as often too wide as too narrow.", "r²SCAN+U can choose the wrong magnetic order, or give one to a crystal that really has none."], "values": {"is_altermagnet": false, "largest_spin_moment_within_a_sphere_μB": 4.03}, "structure": {"cell": {"a": 9.717, "b": 8.857, "c": 5.277, "beta": 106.75}, "sites": [["Na", "2a", 0, -0.0003, 0], ["Ca", "2b", 0, 0.601, 0.5], ["Mg", "2a", 0, 0.3911, 0], ["Fe", "2b", 0, 0.1984, 0.5], ["Si", "4c", 0.2112, 0.8909, 0.515], ["Si", "4c", 0.2117, 0.7075, 0.0199], ["O", "4c", 0.115, 0.2169, 0.882], ["O", "4c", 0.1152, 0.3836, 0.3974], ["O", "4c", 0.1382, 0.548, 0.9336], ["O", "4c", 0.1408, 0.0541, 0.4404], ["O", "4c", 0.1465, 0.7832, 0.2491], ["O", "4c", 0.1509, 0.8117, 0.7453]], "relaxed_in": "r²SCAN+U (U = 2.5 eV on Fe)", "starting_structure": "a calculated one from the Materials Project"}, "ground_state": {"method": "r²SCAN+U", "program": "dft", "energy_above_hull_meV_per_atom": 0, "magnetic_order": "antiferromagnetic"}, "notes_on_the_results": {"notes": ["In the calculated order, spins are parallel out to 5.28 Å, and opposed in all of the Fe–Fe pairs at 6.57 Å and in all at 7.50 Å. The real crystal's pattern can be another.", "It isn't an altermagnet, since a translation takes one spin's atoms to the other's, which makes the two spins' bands the same at every k-point. None of the orders that were searched is one."]}}